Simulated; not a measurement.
{"formula": "C8H2Ag5N5O9", "space_group": "P-1", "property": "band gap under pressure", "method": {"name": "r²SCAN+rVV10, from cells of slightly less and more volume with the shape and atoms relaxed, at 0 K", "program": "dft", "known_error": "In our tests of r²SCAN on nine mostly stiff crystals without moments, the gap's dE/d ln V was on average 1.0 eV from the measured one and its dE/dP 7 meV per GPa, though a soft crystal's error per GPa can be many times that."}, "notes": ["The remaining notes are on the crystal's structure and ground state.", "r²SCAN+rVV10 puts Cu's and Ag's filled d levels too high, so such a compound's gap is typically 0.6 to 1.1 eV too narrow, and can close."], "caution": "Some of these results are doubtful; see the notes after them.", "structure": {"cell": {"a": 8.452, "b": 8.638, "c": 9.983, "alpha": 79.86, "beta": 77.33, "gamma": 78.07}, "sites": [["Ag", "2i", -0.0004, 0.3441, 0.0857], ["Ag", "2i", 0.0051, 0.9017, 0.637], ["Ag", "2i", 0.1073, 0.9747, 0.8638], ["Ag", "2i", 0.3874, 0.7137, 0.9439], ["Ag", "2i", 0.3959, 0.1135, 0.6737], ["C", "2i", 0.1149, 0.7902, 0.0334], ["C", "2i", 0.1366, 0.6787, 0.129], ["C", "2i", 0.1374, 0.0788, 0.6511], ["C", "2i", 0.1468, 0.5634, 0.2474], ["C", "2i", 0.1785, 0.1972, 0.5685], ["C", "2i", 0.1712, 0.3301, 0.4631], ["C", "2i", 0.2137, 0.5902, 0.3569], ["C", "2i", 0.2282, 0.4706, 0.4658], ["O", "2i", 0.2101, 0.3556, 0.8591], ["O", "2i", 0.2471, 0.0993, 0.0953], ["O", "2i", 0.2861, 0.6456, 0.7026], ["O", "2i", 0.2954, 0.974, 0.296], ["O", "2i", 0.362, 0.409, 0.9887], ["O", "2i", 0.421, 0.7381, 0.5043], ["O", "2i", 0.4762, 0.3065, 0.7991], ["O", "2i", 0.4976, 0.0329, 0.1329], ["O", "2i", 0.5054, 0.2403, 0.3048], ["N", "2i", 0.0892, 0.4277, 0.2523], ["N", "2i", 0.0992, 0.3146, 0.3593], ["N", "2i", 0.3448, 0.0362, 0.1739], ["N", "2i", 0.3497, 0.3563, 0.8811], ["N", "2i", 0.401, 0.7139, 0.6338], ["H", "2i", 0.2539, 0.7021, 0.3531], ["H", "2i", 0.2789, 0.4843, 0.5529]], "relaxed_in": "r²SCAN+rVV10", "starting_structure": "a measured one from the Crystallography Open Database"}, "values": {"gap_slope_with_pressure_meV_per_GPa": null, "gap_slope_with_log_volume_eV": null, "least_direct_gap_slope_with_log_volume_eV": null, "hydrostatic_bulk_modulus_GPa": null}, "ground_state": {"method": "r²SCAN+rVV10", "program": "dft", "energy_above_hull_meV_per_atom": 784, "band_gap_eV": 1.88, "magnetic_order": "none"}, "notes_on_the_results": {"notes": ["Under pressure the structure rearranges, with atoms moving by up to 0.16 Å, so the numbers that follow may be far off, and don't count as results. With 2% less and more volume (steps of 0.02 in ln V), and the shape and atoms relaxed, the pressure changes by +0.62 and −0.59 GPa, which is a bulk modulus of 30.4 GPa. Each 1% of volume changes a by 0.15%, b by 0.69% and c by 0.06%, and the angles too. The r²SCAN+rVV10 gap changes by −33 meV when squeezed and by +36 meV when stretched, so dE/d ln V is 1.73 eV and dE/dP is −57.1 meV per GPa. The least direct gap changes by −40 meV when squeezed and by +37 meV when stretched, so its dE/d ln V is 1.91 eV and its dE/dP is −62.9 meV per GPa.", "The remaining notes are on the crystal's structure and ground state.", "Its volume ends 6% smaller than in the measured structure from which it began."]}, "run_times": {"this_property": ["r²SCAN+rVV10 relaxation in a fixed cell, 11 runs (58 atoms, 60 k-points): from 2.1 min (7 steps) to 5.6 min (11 steps) on 16 vCPUs (Intel Xeon), summing to 43 min.", "r²SCAN+rVV10 single point with band energies, 3 runs (58 atoms, 18 k-points): from 27 s (bands at 38 k-points) to 49 s (bands at 36 k-points) on 16 vCPUs (Intel Xeon), summing to 1.8 min.", "Together these used 12 vCPU-hours."]}}